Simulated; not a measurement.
{"formula": "ZrPd2Pt5", "space_group": "I4/mmm", "property": "surface energy and work function", "of": {"face": "(1 0 1)", "termination": "half a plane of Pt, with Pt at 0.48 Å and Pd at 0.95 Å beneath it as cut"}, "method": {"name": "r²SCAN on a slab", "program": "dft", "known_error": "In our r²SCAN tests, work functions were 0.2 eV too low on average and up to 0.7 (37 faces of 16 crystals), and five elements' mean surface energies within 21% of measurement; compounds' are untested."}, "notes": ["The surface stress is rough: in our test on one face of a metal, it went from 0.8 to 1.9 N/m with the mesh and the thickness.", "The cut leaves half of one plane on each side, and a face that ends in a whole plane can have very different values.", "The cut breaks 24.6 Pt–Pt (2.80 to 2.82 Å), 12.3 Pd–Pt (2.78 to 2.85 Å), 12.3 Zr–Pt (2.80 to 2.82 Å) and 6.1 Pd–Pd (2.82 Å) bonds per nm², for the two new faces together.", "The slab is bare and stoichiometric. A learned potential (PET-OMat) chose its cut and starting positions, from which r²SCAN relaxed it. A reconstruction may have been missed, and no other thickness was tried.", "The values leave out spin–orbit coupling."], "values": {"surface_energy_J_per_m2": 2.15, "work_function_eV": 5.12, "tensile_surface_stress_averaged_over_directions_N_per_m": 1.8, "outer_atoms_move_out_from_slab_middle_A": {"Pt": -0.18}}, "structure": {"cell": {"a": 3.989, "c": 15.823}, "sites": [["Zr", "2a", 0, 0, 0], ["Pd", "4e", 0, 0, 0.2535], ["Pt", "2b", 0, 0, 0.5], ["Pt", "8g", 0, 0.5, 0.1245]], "relaxed_in": "r²SCAN", "starting_structure": "a guess, made by putting other elements into another crystal's structure, and relaxing or resizing it with learned potentials", "slab": {"atoms": 48, "thickness_A": 11.6, "surface_cell": {"a": 7.98, "b": 8.4, "gamma": 103.7}}}, "ground_state": {"method": "r²SCAN", "program": "dft", "energy_above_hull_meV_per_atom": 0, "magnetic_order": "none"}, "notes_on_the_results": {"notes": ["Another cut of this face gives 2.13 J/m², as the mean of its two sides.", "Another cut of this face gives 2.11 J/m², as the mean of its two sides."]}, "run_times": {"this_property": ["The learned potential PET-OMat, first guess at the structure, which DFT may not use (8 atoms): 12 s on 4 vCPUs (Intel Xeon).", "The learned potential PET-OMat, screening and relaxations of candidate slabs, 3 runs (at most 112 atoms): from 24 s (1 face) to 2.9 min (14 faces) on 16 vCPUs, summing to 3.8 min.", "r²SCAN relaxation in a fixed cell, 5 runs (cell with vacuum): from 23 s (16 atoms, 100 k-points, 4 steps) to 3.5 min (48 atoms, 25 k-points, 5 steps) on 16 vCPUs, summing to 8.2 min.", "r²SCAN single point, 6 runs: from 52 s (24 atoms, 98 k-points, cell with vacuum) to 3.2 min (48 atoms, 49 k-points, cell with vacuum) on 16 vCPUs, summing to 10 min.", "r²SCAN single point, 3 runs: from 86 s (8 atoms, 1,764 k-points) to 2.5 min (8 atoms, 1,666 k-points) on 4 vCPUs (Intel Xeon), summing to 5.8 min.", "Together these used 6.4 vCPU-hours.", "These runs were for 5 cuts of its faces together."]}}